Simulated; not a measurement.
{"formula": "MgV6O14(OH)2·2H2O", "space_group": "P1", "property": "Bader charges", "method": {"name": "r²SCAN+U (U = 1 eV on V), with Bader's analysis of the density", "program": "our DFT code", "known_error": "In our tests on over 100 crystals, our DFT code's and VASP's mean charges of an element differed by 0.01 e in the median, and by about 0.3 e at most, in perchlorates, where our DFT code's match a calculation with all the electrons."}, "notes": ["Sites are numbered by element in the order of the structure's list, and are given only where an element's atoms differ by 0.05 e or more.", "A Bader charge is not an oxidation state: in a salt it's usually smaller, and in an alloy it also counts how the atoms share the space.", "Our own script averages the atoms' charges, and gives any maximum of the density on a bond between two like atoms of a non-metal or metalloid to those atoms.", "The remaining notes are on the crystal's structure and ground state.", "r²SCAN+U can choose the wrong magnetic order, or give one to a crystal that really has none.", "A U can give moments to a compound with one d electron that really has none, as it does the metal SrVO₃, and VO₂, whose ions really pair."], "caution": "The crystal's structure or ground state is in some doubt; see the notes after the results.", "structure": {"cell": {"a": 5.208, "b": 8.298, "c": 9.029, "alpha": 99.29, "beta": 92.4, "gamma": 113.97}, "sites": [["Mg", "1a", -0.1889, -0.0328, -0.0623], ["V", "1a", 0.0132, 0.2975, 0.6676], ["V", "1a", 0.2732, 0.4029, 0.1721], ["V", "1a", 0.4186, 0.1816, 0.4464], ["V", "1a", 0.4463, 0.1977, 0.8431], ["V", "1a", 0.8701, 0.5286, 0.3986], ["V", "1a", 0.8711, 0.552, 0.9996], ["O", "1a", 0.0877, 0.1405, 0.7966], ["O", "1a", 0.0123, 0.2103, 0.1057], ["O", "1a", 0.0992, 0.1603, 0.5008], ["O", "1a", 0.1939, 0.5671, 0.0646], ["O", "1a", 0.176, 0.5295, 0.3404], ["O", "1a", 0.3106, 0.4696, 0.7135], ["O", "1a", 0.4699, 0.0388, 0.9161], ["O", "1a", 0.3736, 0.0024, 0.3301], ["O", "1a", 0.4948, 0.3509, 0.3199], ["O", "1a", 0.5054, 0.3742, 1.0097], ["O", "1a", 0.5251, 0.1028, 0.637], ["O", "1a", 0.6229, 0.8169, 0.7187], ["O", "1a", 0.6402, 0.8813, 0.1268], ["O", "1a", 0.7773, 0.6194, 0.2131], ["O", "1a", 0.796, 0.358, 0.5221], ["O", "1a", 0.8039, 0.3791, 0.8248], ["O", "1a", 0.9321, 0.7108, 0.5168], ["O", "1a", 0.9106, 0.7382, 0.9479], ["H", "1a", 0.4704, 0.7667, 0.1039], ["H", "1a", 0.4743, 0.9742, 0.6269], ["H", "1a", 0.5833, 0.9578, 0.1995], ["H", "1a", 0.4884, 0.6924, 0.7178], ["H", "1a", 0.7549, 0.8003, 0.6498], ["H", "1a", 0.8286, 0.7482, 0.2349]], "relaxed_in": "r²SCAN+U (U = 1 eV on V)", "starting_structure": "a calculated one from the Alexandria database"}, "values": {"mean_charges_e": {"Mg": 1.79, "V": 2.26, "O": -1.07, "H": 0.64}, "charges_of_unlike_sites_e": {"V1": 2.18, "V2": 2.19, "V3": 2.29, "V4": 2.3, "V5": 2.3, "V6": 2.31, "O1": -1.13, "O2": -0.96, "O3": -1.01, "O4": -1.03, "O5": -1.0, "O6": -0.88, "O7": -0.92, "O8": -0.84, "O9": -1.16, "O10": -1.12, "O11": -1.25, "O12": -1.29, "O13": -1.29, "O14": -1.23, "O15": -1.15, "O16": -1.13, "O17": -0.85, "O18": -0.94}, "mean_basin_volumes_Å3": {"Mg": 5.2, "V": 7.2, "O": 15.8, "H": 2.0}}, "ground_state": {"method": "r²SCAN+U", "program": "our DFT code", "energy_above_hull_meV_per_atom": 27, "magnetic_order": "ferrimagnetic"}, "notes_on_the_results": {"notes": ["The remaining notes are on the crystal's structure and ground state.", "The crystal's relaxation moved far from the starting structure.", "Its opposed V moments are equal, as in an antiferromagnet, and it counts as ferrimagnetic only because no symmetry relates their sites."]}, "run_times": {"this_property": ["Our DFT code, r²SCAN+U single point with Bader charges (31 atoms, 128 k-points, spin-polarised): 3.5 min on 16 vCPUs (Intel Xeon)."]}}